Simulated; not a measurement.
{"material": "amorphous Si₀.₉Ba₀.₁O₁.₆₃N₀.₁₈ on GaN", "family": "amorphous insulators on GaN and silicon carbide", "design": {"channel": "GaN", "host": "Si", "guest": "Ba", "share": 0.1, "nitrogen": 0.1}, "what": "one periodic stack of amorphous Si₀.₉Ba₀.₁O₁.₆₃N₀.₁₈ and GaN(0001), with two interfaces", "formula": "Ba4Ga120H18N128O77Si38", "method": "Quenched from the melt with the learned potential PET-MAD, and partly relaxed in r²SCAN with the channel's inner planes held. The barriers use this stack's line-up, HSE06 edges for the channel, and dielectric-dependent PBE0 edges for the vibrating glass. The channel is two mirrored halves, whose backs are capped with hydrogen and face each other across a gap.", "check_against_measurements": {"summary": "Barriers for holes were compared with 18 photoemission values from three groups, mostly of simple oxides on GaN. A change of insulator within one group's values was 0.63 eV off, against 1.03 eV for predicting no change, but among the metal oxides alone it was hardly better than predicting no change. Barriers for electrons failed the same check (1.6 eV off, no better than no change), and oxynitrides, the interface's own dipole and the other properties are unchecked.", "properties": {"barrier for holes": {"bar": "missed, with an error in a change of 0.63 eV, where 0.5 was allowed and predicting no change gives 1.03", "least_change_taken_as_resolved": "0.65 eV"}}, "failed": {"barrier for electrons": "an error in a change of 1.63 eV, against a bar of 0.50 and 1.60 for predicting no change"}}, "known_limit": "Against 12 measured cases on GaN and SiC, ten of this method's conduction edges were within about 0.8 eV, as often high as low. MgO's was about 3 eV too low, and that of an oxide of Al and Ti 1.5 eV too high. So a change in the barrier for electrons between insulators was no better than predicting none.", "caveats": ["By our own rule, a cell is partly crystallised if its cations' strongest Bragg peak is over half a perfect crystal's. Glassy ones have 0.15 to 0.4 of it, and some lie between.", "The hybrid's gaps of these glasses can miss those of real films by about 2 eV either way. Silica's is 9.9 eV against a measured 8.9 (Afanas'ev and Stesmans, 2000), and MgO's barriers on GaN are 2.3 eV for holes and 0.1 for electrons, against a measured 1.2 and 2.8 (Supardan and colleagues, 2019)."], "against_photoemission": "This very pair wasn't compared. In the check's SiO₂ on GaN, the barrier for holes is within 0.1 eV of the median of 2 series of measurements (whose values span 1.2 eV). Nitrogen moves the valence edge, and this design may miss by another amount.", "quench_ps": 13.8, "partly_crystallised": false, "strongest_bragg_peak_of_the_cations": 0.215, "barriers_ev": {"electrons": 3.823, "holes": 0.323}, "r2scan_gap_at_one_k_point_ev": 0.638, "largest_force_left_ev_angstrom": 0.07, "structure_from_learned_potential": {"lattice_angstrom": [[9.567, 5.524, 0.0], [-9.567, 5.524, 0.0], [0.0, 0.0, 49.858]], "sites_fractional": [["Ga", 0.0039, 0.5067, 0.5623], ["Ga", 0.1679, 0.8349, 0.562], ["Ga", 0.9955, 0.9965, 0.5622], ["Ga", 0.1674, 0.3365, 0.5597], ["Ga", 0.3405, 0.679, 0.5633], ["Ga", 0.328, 0.1697, 0.5639], ["Ga", 0.5066, 0.5145, 0.5609], ["Ga", 0.6602, 0.8262, 0.5623], ["Ga", 0.501, 0.009, 0.5618], ["Ga", 0.6649, 0.3416, 0.5661], ["Ga", 0.8284, 0.658, 0.5613], ["Ga", 0.8408, 0.1757, 0.5652], ["N", 0.1715, 0.6728, 0.5496], ["N", 0.3328, 0.0049, 0.5507], ["N", 0.1613, 0.1662, 0.5489], ["N", 0.3338, 0.5072, 0.55], ["N", 0.505, 0.8441, 0.5493], ["N", 0.4967, 0.3382, 0.5512], ["N", 0.6753, 0.6726, 0.5468], ["N", 0.8288, 0.0002, 0.5519], ["N", 0.6703, 0.1735, 0.552], ["N", 0.8341, 0.4947, 0.5492], ["N", 0.9983, 0.8283, 0.5499], ["N", 0.002, 0.3384, 0.5494], ["Ga", 0.1673, 0.6672, 0.5105], ["Ga", 0.3332, 0.0007, 0.5106], ["Ga", 0.1661, 0.1663, 0.5102], ["Ga", 0.3336, 0.5015, 0.5104], ["Ga", 0.501, 0.8347, 0.5103], ["Ga", 0.5002, 0.3338, 0.5114], ["Ga", 0.6682, 0.6677, 0.509], ["Ga", 0.8324, 0.0002, 0.5115], ["Ga", 0.6682, 0.1685, 0.5117], ["Ga", 0.833, 0.4985, 0.5105], ["Ga", 0.9993, 0.832, 0.5106], ["Ga", 0.9994, 0.3337, 0.5104], ["N", 0.0, 0.5, 0.4978], ["N", 0.1667, 0.8333, 0.4978], ["N", 0.0, 0.0, 0.4978], ["N", 0.1667, 0.3333, 0.4978], ["N", 0.3333, 0.6667, 0.4978], ["N", 0.3333, 0.1667, 0.4978], ["N", 0.5, 0.5, 0.4978], ["N", 0.6667, 0.8333, 0.4978], ["N", 0.5, 0.0, 0.4978], ["N", 0.6667, 0.3333, 0.4978], ["N", 0.8333, 0.6667, 0.4978], ["N", 0.8333, 0.1667, 0.4978], ["Ga", 0.0, 0.5, 0.4586], ["Ga", 0.1667, 0.8333, 0.4586], ["Ga", 0.0, 0.0, 0.4586], ["Ga", 0.1667, 0.3333, 0.4586], ["Ga", 0.3333, 0.6667, 0.4586], ["Ga", 0.3333, 0.1667, 0.4586], ["Ga", 0.5, 0.5, 0.4586], ["Ga", 0.6667, 0.8333, 0.4586], ["Ga", 0.5, 0.0, 0.4586], ["Ga", 0.6667, 0.3333, 0.4586], ["Ga", 0.8333, 0.6667, 0.4586], ["Ga", 0.8333, 0.1667, 0.4586], ["N", 0.1667, 0.6667, 0.4457], ["N", 0.3333, 1.0, 0.4457], ["N", 0.1667, 0.1667, 0.4457], ["N", 0.3333, 0.5, 0.4457], ["N", 0.5, 0.8333, 0.4457], ["N", 0.5, 0.3333, 0.4457], ["N", 0.6667, 0.6667, 0.4457], ["N", 0.8333, 1.0, 0.4457], ["N", 0.6667, 0.1667, 0.4457], ["N", 0.8333, 0.5, 0.4457], ["N", 0.0, 0.8333, 0.4457], ["N", 1.0, 0.3333, 0.4457], ["Ga", 0.1667, 0.6667, 0.4065], ["Ga", 0.3333, 1.0, 0.4065], ["Ga", 0.1667, 0.1667, 0.4065], ["Ga", 0.3333, 0.5, 0.4065], ["Ga", 0.5, 0.8333, 0.4065], ["Ga", 0.5, 0.3333, 0.4065], ["Ga", 0.6667, 0.6667, 0.4065], ["Ga", 0.8333, 1.0, 0.4065], ["Ga", 0.6667, 0.1667, 0.4065], ["Ga", 0.8333, 0.5, 0.4065], ["Ga", 0.0, 0.8333, 0.4065], ["Ga", 1.0, 0.3333, 0.4065], ["N", 0.0, 0.5, 0.3936], ["N", 0.1667, 0.8333, 0.3936], ["N", 0.0, 0.0, 0.3936], ["N", 0.1667, 0.3333, 0.3936], ["N", 0.3333, 0.6667, 0.3936], ["N", 0.3333, 0.1667, 0.3936], ["N", 0.5, 0.5, 0.3936], ["N", 0.6667, 0.8333, 0.3936], ["N", 0.5, 0.0, 0.3936], ["N", 0.6667, 0.3333, 0.3936], ["N", 0.8333, 0.6667, 0.3936], ["N", 0.8333, 0.1667, 0.3936], ["Ga", 0.0, 0.5, 0.3544], ["Ga", 0.1667, 0.8333, 0.3544], ["Ga", 0.0, 0.0, 0.3544], ["Ga", 0.1667, 0.3333, 0.3544], ["Ga", 0.3333, 0.6667, 0.3544], ["Ga", 0.3333, 0.1667, 0.3544], ["Ga", 0.5, 0.5, 0.3544], ["Ga", 0.6667, 0.8333, 0.3544], ["Ga", 0.5, 0.0, 0.3544], ["Ga", 0.6667, 0.3333, 0.3544], ["Ga", 0.8333, 0.6667, 0.3544], ["Ga", 0.8333, 0.1667, 0.3544], ["N", 0.1667, 0.6667, 0.3415], ["N", 0.3333, 1.0, 0.3415], ["N", 0.1667, 0.1667, 0.3415], ["N", 0.3333, 0.5, 0.3415], ["N", 0.5, 0.8333, 0.3415], ["N", 0.5, 0.3333, 0.3415], ["N", 0.6667, 0.6667, 0.3415], ["N", 0.8333, 1.0, 0.3415], ["N", 0.6667, 0.1667, 0.3415], ["N", 0.8333, 0.5, 0.3415], ["N", 0.0, 0.8333, 0.3415], ["N", 1.0, 0.3333, 0.3415], ["H", 0.3333, 1.0, 0.3211], ["H", 0.1667, 0.1667, 0.3211], ["H", 0.3333, 0.5, 0.3211], ["H", 0.5, 0.8333, 0.3211], ["H", 0.6667, 0.6667, 0.3211], ["H", 0.6667, 0.1667, 0.3211], ["H", 0.8333, 0.5, 0.3211], ["H", 0.0, 0.8333, 0.3211], ["H", 1.0, 0.3333, 0.3211], ["Ga", 0.0015, 0.505, 0.0005], ["Ga", 0.1661, 0.8367, 0.0023], ["Ga", 0.9977, 0.005, 0.0024], ["Ga", 0.1676, 0.3339, 0.9999], ["Ga", 0.3398, 0.6722, 0.9976], ["Ga", 0.3304, 0.1613, 0.9974], ["Ga", 0.4972, 0.4953, 0.0012], ["Ga", 0.6662, 0.8355, 0.9998], ["Ga", 0.5059, 0.0049, 0.9982], ["Ga", 0.6686, 0.3331, 0.0024], ["Ga", 0.8307, 0.6668, 0.0003], ["Ga", 0.8321, 0.1665, 0.0029], ["N", 0.1717, 0.6709, 0.0123], ["N", 0.3362, 0.0003, 0.012], ["N", 0.1711, 0.1695, 0.0127], ["N", 0.3331, 0.5027, 0.0132], ["N", 0.501, 0.8375, 0.0121], ["N", 0.4965, 0.3273, 0.0124], ["N", 0.6642, 0.6658, 0.012], ["N", 0.8296, 0.0001, 0.0152], ["N", 0.667, 0.1663, 0.0146], ["N", 0.8346, 0.5032, 0.0137], ["N", 0.9975, 0.8353, 0.0132], ["N", 0.0007, 0.3362, 0.012], ["Ga", 0.1686, 0.6672, 0.0519], ["Ga", 0.335, 0.001, 0.0517], ["Ga", 0.1685, 0.1678, 0.0519], ["Ga", 0.3333, 0.501, 0.0519], ["Ga", 0.4999, 0.834, 0.0514], ["Ga", 0.4987, 0.3318, 0.0519], ["Ga", 0.6664, 0.6669, 0.0519], ["Ga", 0.8323, 0.9995, 0.0532], ["Ga", 0.666, 0.1657, 0.0529], ["Ga", 0.8338, 0.5006, 0.0525], ["Ga", 0.9993, 0.8334, 0.0525], ["Ga", 0.0007, 0.334, 0.052], ["N", 0.0, 0.5, 0.0649], ["N", 0.1667, 0.8333, 0.0649], ["N", 0.0, 0.0, 0.0649], ["N", 0.1667, 0.3333, 0.0649], ["N", 0.3333, 0.6667, 0.0649], ["N", 0.3333, 0.1667, 0.0649], ["N", 0.5, 0.5, 0.0649], ["N", 0.6667, 0.8333, 0.0649], ["N", 0.5, 0.0, 0.0649], ["N", 0.6667, 0.3333, 0.0649], ["N", 0.8333, 0.6667, 0.0649], ["N", 0.8333, 0.1667, 0.0649], ["Ga", 0.0, 0.5, 0.1042], ["Ga", 0.1667, 0.8333, 0.1042], ["Ga", 0.0, 0.0, 0.1042], ["Ga", 0.1667, 0.3333, 0.1042], ["Ga", 0.3333, 0.6667, 0.1042], ["Ga", 0.3333, 0.1667, 0.1042], ["Ga", 0.5, 0.5, 0.1042], ["Ga", 0.6667, 0.8333, 0.1042], ["Ga", 0.5, 0.0, 0.1042], ["Ga", 0.6667, 0.3333, 0.1042], ["Ga", 0.8333, 0.6667, 0.1042], ["Ga", 0.8333, 0.1667, 0.1042], ["N", 0.1667, 0.6667, 0.117], ["N", 0.3333, 1.0, 0.117], ["N", 0.1667, 0.1667, 0.117], ["N", 0.3333, 0.5, 0.117], ["N", 0.5, 0.8333, 0.117], ["N", 0.5, 0.3333, 0.117], ["N", 0.6667, 0.6667, 0.117], ["N", 0.8333, 1.0, 0.117], ["N", 0.6667, 0.1667, 0.117], ["N", 0.8333, 0.5, 0.117], ["N", 0.0, 0.8333, 0.117], ["N", 1.0, 0.3333, 0.117], ["Ga", 0.1667, 0.6667, 0.1563], ["Ga", 0.3333, 1.0, 0.1563], ["Ga", 0.1667, 0.1667, 0.1563], ["Ga", 0.3333, 0.5, 0.1563], ["Ga", 0.5, 0.8333, 0.1563], ["Ga", 0.5, 0.3333, 0.1563], ["Ga", 0.6667, 0.6667, 0.1563], ["Ga", 0.8333, 1.0, 0.1563], ["Ga", 0.6667, 0.1667, 0.1563], ["Ga", 0.8333, 0.5, 0.1563], ["Ga", 0.0, 0.8333, 0.1563], ["Ga", 1.0, 0.3333, 0.1563], ["N", 0.0, 0.5, 0.1691], ["N", 0.1667, 0.8333, 0.1691], ["N", 0.0, 0.0, 0.1691], ["N", 0.1667, 0.3333, 0.1691], ["N", 0.3333, 0.6667, 0.1691], ["N", 0.3333, 0.1667, 0.1691], ["N", 0.5, 0.5, 0.1691], ["N", 0.6667, 0.8333, 0.1691], ["N", 0.5, 0.0, 0.1691], ["N", 0.6667, 0.3333, 0.1691], ["N", 0.8333, 0.6667, 0.1691], ["N", 0.8333, 0.1667, 0.1691], ["Ga", 0.0, 0.5, 0.2084], ["Ga", 0.1667, 0.8333, 0.2084], ["Ga", 0.0, 0.0, 0.2084], ["Ga", 0.1667, 0.3333, 0.2084], ["Ga", 0.3333, 0.6667, 0.2084], ["Ga", 0.3333, 0.1667, 0.2084], ["Ga", 0.5, 0.5, 0.2084], ["Ga", 0.6667, 0.8333, 0.2084], ["Ga", 0.5, 0.0, 0.2084], ["Ga", 0.6667, 0.3333, 0.2084], ["Ga", 0.8333, 0.6667, 0.2084], ["Ga", 0.8333, 0.1667, 0.2084], ["N", 0.1667, 0.6667, 0.2212], ["N", 0.3333, 1.0, 0.2212], ["N", 0.1667, 0.1667, 0.2212], ["N", 0.3333, 0.5, 0.2212], ["N", 0.5, 0.8333, 0.2212], ["N", 0.5, 0.3333, 0.2212], ["N", 0.6667, 0.6667, 0.2212], ["N", 0.8333, 1.0, 0.2212], ["N", 0.6667, 0.1667, 0.2212], ["N", 0.8333, 0.5, 0.2212], ["N", 0.0, 0.8333, 0.2212], ["N", 1.0, 0.3333, 0.2212], ["H", 0.3333, 1.0, 0.2417], ["H", 0.1667, 0.1667, 0.2417], ["H", 0.3333, 0.5, 0.2417], ["H", 0.5, 0.8333, 0.2417], ["H", 0.6667, 0.6667, 0.2417], ["H", 0.6667, 0.1667, 0.2417], ["H", 0.8333, 0.5, 0.2417], ["H", 0.0, 0.8333, 0.2417], ["H", 1.0, 0.3333, 0.2417], ["Si", 0.1233, 0.5363, 0.6663], ["O", 0.2857, 0.6154, 0.677], ["Si", 0.5689, 0.8751, 0.8807], ["N", 0.3954, 0.3355, 0.833], ["O", 0.462, 0.1721, 0.6479], ["O", 0.6796, 0.1554, 0.6374], ["Si", 0.7724, 0.0946, 0.624], ["Si", 0.0613, 0.5956, 0.8571], ["O", 0.0808, 0.4072, 0.6435], ["O", 0.6274, 0.349, 0.8126], ["O", 0.8687, 0.8196, 0.8354], ["O", 0.7377, 0.5537, 0.5925], ["O", 0.8046, 0.9123, 0.6928], ["O", 0.8113, 0.1518, 0.9633], ["O", 0.8267, 0.3542, 0.7869], ["Si", 0.8436, 0.9242, 0.8557], ["O", 0.7236, 0.2439, 0.9217], ["O", 0.6265, 0.7357, 0.7274], ["Si", 0.068, 0.6718, 0.6189], ["O", 0.9942, 0.4444, 0.871], ["O", 0.2621, 0.917, 0.9191], ["Si", 0.4267, 0.7007, 0.6607], ["O", 0.8582, 0.3212, 0.7344], ["O", 0.3636, 0.7604, 0.5969], ["O", 0.0912, 0.2113, 0.8977], ["O", 0.5067, 0.4216, 0.8833], ["O", 0.3581, 0.979, 0.7443], ["Si", 0.1304, 0.9823, 0.6121], ["Si", 0.4981, 0.4713, 0.854], ["Si", 0.7481, 0.449, 0.7909], ["O", 0.9318, 0.6099, 0.8437], ["Ba", 0.0072, 0.3662, 0.9214], ["O", 0.7268, 0.4739, 0.6485], ["N", 0.0375, 0.5251, 0.6], ["Si", 0.2016, 0.9803, 0.9421], ["Si", 0.1668, 0.1262, 0.6644], ["O", 0.9804, 0.05, 0.9682], ["O", 0.171, 0.347, 0.5993], ["Si", 0.5568, 0.1723, 0.6234], ["O", 0.6841, 0.8381, 0.8679], ["O", 0.1243, 0.8346, 0.9632], ["O", 0.6069, 0.2871, 0.6008], ["Si", 0.1694, 0.7608, 0.9066], ["Si", 0.437, 0.059, 0.7728], ["O", 0.7522, 0.3842, 0.6952], ["N", 0.8912, 0.2185, 0.6027], ["O", 0.4336, 0.7149, 0.8117], ["O", 0.8638, 0.0283, 0.9223], ["O", 0.8393, 0.1834, 0.6915], ["O", 0.9881, 0.9548, 0.5979], ["O", 0.4393, 0.9379, 0.7922], ["O", 0.541, 0.6663, 0.5877], ["O", 0.1384, 0.7393, 0.8753], ["Si", 0.005, 0.0511, 0.9061], ["O", 0.4039, 0.7256, 0.7575], ["O", 0.4583, 0.8489, 0.6466], ["O", 0.016, 0.55, 0.9641], ["O", 0.7027, 0.8706, 0.9639], ["Si", 0.5174, 0.5898, 0.6165], ["O", 0.4346, 0.4229, 0.6073], ["O", 0.1224, 0.9922, 0.6443], ["Ba", 0.1421, 0.2825, 0.8494], ["O", 0.1376, 0.6668, 0.6466], ["Si", 0.5586, 0.8163, 0.7426], ["Si", 0.4554, 0.272, 0.8109], ["O", 0.359, 0.5203, 0.9214], ["O", 0.0415, 0.1234, 0.6808], ["O", 0.5006, 0.1144, 0.699], ["Si", 0.5052, 0.044, 0.7273], ["O", 0.8352, 0.0448, 0.6476], ["O", 0.7268, 0.6283, 0.691], ["N", 0.3731, 0.655, 0.9611], ["O", 0.6224, 0.0355, 0.8802], ["N", 0.3789, 0.1466, 0.7898], ["N", 0.5974, 0.1479, 0.7543], ["O", 0.8149, 0.6081, 0.8008], ["O", 0.6879, 0.3191, 0.9666], ["O", 0.5184, 0.7984, 0.9107], ["O", 0.1932, 0.6049, 0.8387], ["O", 0.6627, 0.5722, 0.8441], ["O", 0.4665, 0.4597, 0.9644], ["Si", 0.4462, 0.1962, 0.68], ["O", 0.2409, 0.6702, 0.9155], ["Si", 0.6897, 0.4711, 0.6808], ["Si", 0.8199, 0.6561, 0.8323], ["O", 0.7008, 0.4276, 0.7594], ["Si", 0.3641, 0.668, 0.8413], ["Si", 0.4724, 0.8137, 0.7858], ["O", 0.9329, 0.6878, 0.626], ["Si", 0.8353, 0.0124, 0.9541], ["N", 0.2651, 0.1431, 0.6004], ["Ba", 0.6268, 0.4455, 0.9242], ["Si", 0.0372, 0.3765, 0.6126], ["Si", 0.7664, 0.5866, 0.6245], ["Si", 0.876, 0.3447, 0.7018], ["O", 0.2377, 0.2662, 0.6453], ["O", 0.8836, 0.0733, 0.8432], ["O", 0.5222, 0.3642, 0.6843], ["O", 0.3012, 0.1081, 0.9609], ["Si", 0.4798, 0.8822, 0.6149], ["O", 0.8477, 0.6599, 0.9629], ["O", 0.9529, 0.9474, 0.8804], ["O", 0.0121, 0.6819, 0.9208], ["O", 0.427, 0.796, 0.862], ["O", 0.4671, 0.0204, 0.6053], ["O", 0.6662, 0.6527, 0.6313], ["Si", 0.3431, 0.4881, 0.954], ["Ba", 0.75, 0.2201, 0.8505], ["Si", 0.9925, 0.674, 0.9531], ["O", 0.1539, 0.8393, 0.6026], ["O", 0.2812, 0.1338, 0.6852], ["Si", 0.8751, 0.0685, 0.6795], ["O", 0.5589, 0.7247, 0.6773], ["N", 0.0194, 0.4771, 0.6913], ["Si", 0.3855, 0.6823, 0.9268], ["O", 0.0877, 0.9977, 0.9255], ["O", 0.6316, 0.8817, 0.7722], ["O", 0.1889, 0.365, 0.963], ["O", 0.5534, 0.9278, 0.7215], ["O", 0.5398, 0.0426, 0.9618], ["Si", 0.6769, 0.1831, 0.9511], ["Si", 0.7468, 0.3035, 0.7565], ["Si", 0.2776, 0.2908, 0.6142], ["O", 0.4015, 0.5522, 0.8527], ["O", 0.6515, 0.9489, 0.607], ["O", 0.4074, 0.6007, 0.6351], ["Si", 0.6846, 0.7493, 0.6969]]}, "structure_after_r2scan": {"lattice_angstrom": [[9.567, 5.524, 0.0], [-9.567, 5.524, 0.0], [0.0, 0.0, 49.858]], "sites_fractional": [["Ga", 0.0026, 0.502, 0.5623], ["Ga", 0.1665, 0.8306, 0.5622], ["Ga", 0.9944, 0.9927, 0.5623], ["Ga", 0.1667, 0.3326, 0.56], ["Ga", 0.3381, 0.6736, 0.5631], ["Ga", 0.3267, 0.165, 0.5641], ["Ga", 0.5058, 0.5115, 0.561], ["Ga", 0.6596, 0.8241, 0.5632], ["Ga", 0.5006, 0.0058, 0.5623], ["Ga", 0.6638, 0.3394, 0.5665], ["Ga", 0.8266, 0.6538, 0.5615], ["Ga", 0.8394, 0.172, 0.5651], ["N", 0.1702, 0.6693, 0.5495], ["N", 0.3319, 0.0008, 0.5507], ["N", 0.1605, 0.1629, 0.549], ["N", 0.3324, 0.5033, 0.5499], ["N", 0.5037, 0.84, 0.5496], ["N", 0.4956, 0.3353, 0.5513], ["N", 0.6747, 0.6708, 0.5471], ["N", 0.8284, 0.9973, 0.5518], ["N", 0.6695, 0.1705, 0.5518], ["N", 0.8335, 0.4919, 0.549], ["N", 0.9973, 0.8246, 0.5499], ["N", 0.0017, 0.3347, 0.5494], ["Ga", 0.167, 0.6669, 0.5106], ["Ga", 0.3331, 0.0003, 0.5108], ["Ga", 0.1659, 0.1659, 0.5103], ["Ga", 0.3333, 0.501, 0.5105], ["Ga", 0.501, 0.8345, 0.5106], ["Ga", 0.5001, 0.3333, 0.5116], ["Ga", 0.6684, 0.6679, 0.5093], ["Ga", 0.8322, 0.9997, 0.5117], ["Ga", 0.668, 0.1681, 0.5119], ["Ga", 0.8329, 0.4982, 0.5106], ["Ga", 0.9991, 0.8314, 0.5107], ["Ga", 0.9995, 0.3334, 0.5105], ["N", 0.0, 0.5, 0.4978], ["N", 0.1667, 0.8333, 0.4978], ["N", 0.0, 0.0, 0.4978], ["N", 0.1667, 0.3333, 0.4978], ["N", 0.3333, 0.6667, 0.4978], ["N", 0.3333, 0.1667, 0.4978], ["N", 0.5, 0.5, 0.4978], ["N", 0.6667, 0.8333, 0.4978], ["N", 0.5, 0.0, 0.4978], ["N", 0.6667, 0.3333, 0.4978], ["N", 0.8333, 0.6667, 0.4978], ["N", 0.8333, 0.1667, 0.4978], ["Ga", 0.0, 0.5, 0.4586], ["Ga", 0.1667, 0.8333, 0.4586], ["Ga", 0.0, 0.0, 0.4586], ["Ga", 0.1667, 0.3333, 0.4586], ["Ga", 0.3333, 0.6667, 0.4586], ["Ga", 0.3333, 0.1667, 0.4586], ["Ga", 0.5, 0.5, 0.4586], ["Ga", 0.6667, 0.8333, 0.4586], ["Ga", 0.5, 0.0, 0.4586], ["Ga", 0.6667, 0.3333, 0.4586], ["Ga", 0.8333, 0.6667, 0.4586], ["Ga", 0.8333, 0.1667, 0.4586], ["N", 0.1667, 0.6667, 0.4457], ["N", 0.3333, 1.0, 0.4457], ["N", 0.1667, 0.1667, 0.4457], ["N", 0.3333, 0.5, 0.4457], ["N", 0.5, 0.8333, 0.4457], ["N", 0.5, 0.3333, 0.4457], ["N", 0.6667, 0.6667, 0.4457], ["N", 0.8333, 1.0, 0.4457], ["N", 0.6667, 0.1667, 0.4457], ["N", 0.8333, 0.5, 0.4457], ["N", 0.0, 0.8333, 0.4457], ["N", 1.0, 0.3333, 0.4457], ["Ga", 0.1667, 0.6667, 0.4065], ["Ga", 0.3333, 1.0, 0.4065], ["Ga", 0.1667, 0.1667, 0.4065], ["Ga", 0.3333, 0.5, 0.4065], ["Ga", 0.5, 0.8333, 0.4065], ["Ga", 0.5, 0.3333, 0.4065], ["Ga", 0.6667, 0.6667, 0.4065], ["Ga", 0.8333, 1.0, 0.4065], ["Ga", 0.6667, 0.1667, 0.4065], ["Ga", 0.8333, 0.5, 0.4065], ["Ga", 0.0, 0.8333, 0.4065], ["Ga", 1.0, 0.3333, 0.4065], ["N", 0.0, 0.5, 0.3936], ["N", 0.1667, 0.8333, 0.3936], ["N", 0.0, 0.0, 0.3936], ["N", 0.1667, 0.3333, 0.3936], ["N", 0.3333, 0.6667, 0.3936], ["N", 0.3333, 0.1667, 0.3936], ["N", 0.5, 0.5, 0.3936], ["N", 0.6667, 0.8333, 0.3936], ["N", 0.5, 0.0, 0.3936], ["N", 0.6667, 0.3333, 0.3936], ["N", 0.8333, 0.6667, 0.3936], ["N", 0.8333, 0.1667, 0.3936], ["Ga", 0.0, 0.5, 0.3544], ["Ga", 0.1667, 0.8333, 0.3544], ["Ga", 0.0, 0.0, 0.3544], ["Ga", 0.1667, 0.3333, 0.3544], ["Ga", 0.3333, 0.6667, 0.3544], ["Ga", 0.3333, 0.1667, 0.3544], ["Ga", 0.5, 0.5, 0.3544], ["Ga", 0.6667, 0.8333, 0.3544], ["Ga", 0.5, 0.0, 0.3544], ["Ga", 0.6667, 0.3333, 0.3544], ["Ga", 0.8333, 0.6667, 0.3544], ["Ga", 0.8333, 0.1667, 0.3544], ["N", 0.1667, 0.6667, 0.3415], ["N", 0.3333, 1.0, 0.3415], ["N", 0.1667, 0.1667, 0.3415], ["N", 0.3333, 0.5, 0.3415], ["N", 0.5, 0.8333, 0.3415], ["N", 0.5, 0.3333, 0.3415], ["N", 0.6667, 0.6667, 0.3415], ["N", 0.8333, 1.0, 0.3415], ["N", 0.6667, 0.1667, 0.3415], ["N", 0.8333, 0.5, 0.3415], ["N", 0.0, 0.8333, 0.3415], ["N", 1.0, 0.3333, 0.3415], ["H", 0.3333, 1.0, 0.3211], ["H", 0.1667, 0.1667, 0.3211], ["H", 0.3333, 0.5, 0.3211], ["H", 0.5, 0.8333, 0.3211], ["H", 0.6667, 0.6667, 0.3211], ["H", 0.6667, 0.1667, 0.3211], ["H", 0.8333, 0.5, 0.3211], ["H", 0.0, 0.8333, 0.3211], ["H", 1.0, 0.3333, 0.3211], ["Ga", 0.0008, 0.504, 0.0002], ["Ga", 0.1655, 0.8357, 0.0017], ["Ga", 0.9975, 0.0051, 0.0022], ["Ga", 0.1677, 0.3335, 0.9995], ["Ga", 0.3398, 0.6713, 0.9974], ["Ga", 0.3293, 0.1596, 0.9969], ["Ga", 0.497, 0.4946, 0.0007], ["Ga", 0.6661, 0.8347, 0.9996], ["Ga", 0.5052, 0.0043, 0.9983], ["Ga", 0.6684, 0.3325, 0.002], ["Ga", 0.8305, 0.666, 0.0002], ["Ga", 0.8316, 0.1657, 0.0026], ["N", 0.1711, 0.6704, 0.0121], ["N", 0.3352, 0.9992, 0.0119], ["N", 0.1713, 0.1691, 0.0126], ["N", 0.3334, 0.502, 0.0131], ["N", 0.5012, 0.8371, 0.0121], ["N", 0.4959, 0.3262, 0.0121], ["N", 0.664, 0.6651, 0.012], ["N", 0.8294, 0.9999, 0.0152], ["N", 0.667, 0.166, 0.0145], ["N", 0.8342, 0.5023, 0.0137], ["N", 0.9977, 0.8354, 0.013], ["N", 0.0006, 0.3355, 0.0118], ["Ga", 0.1685, 0.6673, 0.0516], ["Ga", 0.3347, 0.0008, 0.0515], ["Ga", 0.1686, 0.1679, 0.0517], ["Ga", 0.3333, 0.5009, 0.0517], ["Ga", 0.4999, 0.834, 0.0512], ["Ga", 0.4985, 0.3316, 0.0516], ["Ga", 0.6663, 0.6667, 0.0517], ["Ga", 0.8322, 0.9996, 0.0531], ["Ga", 0.6661, 0.1657, 0.0527], ["Ga", 0.8336, 0.5004, 0.0524], ["Ga", 0.9993, 0.8334, 0.0522], ["Ga", 0.0006, 0.3339, 0.0518], ["N", 0.0, 0.5, 0.0649], ["N", 0.1667, 0.8333, 0.0649], ["N", 0.0, 0.0, 0.0649], ["N", 0.1667, 0.3333, 0.0649], ["N", 0.3333, 0.6667, 0.0649], ["N", 0.3333, 0.1667, 0.0649], ["N", 0.5, 0.5, 0.0649], ["N", 0.6667, 0.8333, 0.0649], ["N", 0.5, 0.0, 0.0649], ["N", 0.6667, 0.3333, 0.0649], ["N", 0.8333, 0.6667, 0.0649], ["N", 0.8333, 0.1667, 0.0649], ["Ga", 0.0, 0.5, 0.1042], ["Ga", 0.1667, 0.8333, 0.1042], ["Ga", 0.0, 0.0, 0.1042], ["Ga", 0.1667, 0.3333, 0.1042], ["Ga", 0.3333, 0.6667, 0.1042], ["Ga", 0.3333, 0.1667, 0.1042], ["Ga", 0.5, 0.5, 0.1042], ["Ga", 0.6667, 0.8333, 0.1042], ["Ga", 0.5, 0.0, 0.1042], ["Ga", 0.6667, 0.3333, 0.1042], ["Ga", 0.8333, 0.6667, 0.1042], ["Ga", 0.8333, 0.1667, 0.1042], ["N", 0.1667, 0.6667, 0.117], ["N", 0.3333, 1.0, 0.117], ["N", 0.1667, 0.1667, 0.117], ["N", 0.3333, 0.5, 0.117], ["N", 0.5, 0.8333, 0.117], ["N", 0.5, 0.3333, 0.117], ["N", 0.6667, 0.6667, 0.117], ["N", 0.8333, 1.0, 0.117], ["N", 0.6667, 0.1667, 0.117], ["N", 0.8333, 0.5, 0.117], ["N", 0.0, 0.8333, 0.117], ["N", 1.0, 0.3333, 0.117], ["Ga", 0.1667, 0.6667, 0.1563], ["Ga", 0.3333, 1.0, 0.1563], ["Ga", 0.1667, 0.1667, 0.1563], ["Ga", 0.3333, 0.5, 0.1563], ["Ga", 0.5, 0.8333, 0.1563], ["Ga", 0.5, 0.3333, 0.1563], ["Ga", 0.6667, 0.6667, 0.1563], ["Ga", 0.8333, 1.0, 0.1563], ["Ga", 0.6667, 0.1667, 0.1563], ["Ga", 0.8333, 0.5, 0.1563], ["Ga", 0.0, 0.8333, 0.1563], ["Ga", 1.0, 0.3333, 0.1563], ["N", 0.0, 0.5, 0.1691], ["N", 0.1667, 0.8333, 0.1691], ["N", 0.0, 0.0, 0.1691], ["N", 0.1667, 0.3333, 0.1691], ["N", 0.3333, 0.6667, 0.1691], ["N", 0.3333, 0.1667, 0.1691], ["N", 0.5, 0.5, 0.1691], ["N", 0.6667, 0.8333, 0.1691], ["N", 0.5, 0.0, 0.1691], ["N", 0.6667, 0.3333, 0.1691], ["N", 0.8333, 0.6667, 0.1691], ["N", 0.8333, 0.1667, 0.1691], ["Ga", 0.0, 0.5, 0.2084], ["Ga", 0.1667, 0.8333, 0.2084], ["Ga", 0.0, 0.0, 0.2084], ["Ga", 0.1667, 0.3333, 0.2084], ["Ga", 0.3333, 0.6667, 0.2084], ["Ga", 0.3333, 0.1667, 0.2084], ["Ga", 0.5, 0.5, 0.2084], ["Ga", 0.6667, 0.8333, 0.2084], ["Ga", 0.5, 0.0, 0.2084], ["Ga", 0.6667, 0.3333, 0.2084], ["Ga", 0.8333, 0.6667, 0.2084], ["Ga", 0.8333, 0.1667, 0.2084], ["N", 0.1667, 0.6667, 0.2212], ["N", 0.3333, 1.0, 0.2212], ["N", 0.1667, 0.1667, 0.2212], ["N", 0.3333, 0.5, 0.2212], ["N", 0.5, 0.8333, 0.2212], ["N", 0.5, 0.3333, 0.2212], ["N", 0.6667, 0.6667, 0.2212], ["N", 0.8333, 1.0, 0.2212], ["N", 0.6667, 0.1667, 0.2212], ["N", 0.8333, 0.5, 0.2212], ["N", 0.0, 0.8333, 0.2212], ["N", 1.0, 0.3333, 0.2212], ["H", 0.3333, 1.0, 0.2417], ["H", 0.1667, 0.1667, 0.2417], ["H", 0.3333, 0.5, 0.2417], ["H", 0.5, 0.8333, 0.2417], ["H", 0.6667, 0.6667, 0.2417], ["H", 0.6667, 0.1667, 0.2417], ["H", 0.8333, 0.5, 0.2417], ["H", 0.0, 0.8333, 0.2417], ["H", 1.0, 0.3333, 0.2417], ["Si", 0.1176, 0.5239, 0.6669], ["O", 0.2813, 0.6087, 0.6768], ["Si", 0.5601, 0.8623, 0.8795], ["N", 0.3845, 0.3085, 0.8327], ["O", 0.455, 0.1516, 0.6471], ["O", 0.6753, 0.1387, 0.6367], ["Si", 0.7715, 0.0814, 0.6236], ["Si", 0.0527, 0.5791, 0.8564], ["O", 0.0798, 0.3982, 0.6434], ["O", 0.6132, 0.329, 0.8101], ["O", 0.857, 0.7961, 0.8362], ["O", 0.7325, 0.5402, 0.5922], ["O", 0.7983, 0.8934, 0.6921], ["O", 0.8071, 0.1483, 0.9633], ["O", 0.8149, 0.3334, 0.7862], ["Si", 0.8331, 0.9029, 0.8559], ["O", 0.7175, 0.2349, 0.9212], ["O", 0.6217, 0.7176, 0.7273], ["Si", 0.063, 0.6603, 0.6191], ["O", 0.9868, 0.4291, 0.8708], ["O", 0.2529, 0.9118, 0.9175], ["Si", 0.4229, 0.6882, 0.6607], ["O", 0.8506, 0.2993, 0.7339], ["O", 0.3597, 0.745, 0.5973], ["O", 0.0849, 0.1997, 0.8954], ["O", 0.4928, 0.4073, 0.883], ["O", 0.3489, 0.9602, 0.7424], ["Si", 0.1244, 0.9706, 0.6121], ["Si", 0.4853, 0.4482, 0.8529], ["Si", 0.7375, 0.4304, 0.7892], ["O", 0.9207, 0.5882, 0.8432], ["Ba", 0.0057, 0.3562, 0.9197], ["O", 0.7266, 0.4582, 0.6481], ["N", 0.0342, 0.5152, 0.5999], ["Si", 0.1967, 0.9751, 0.9413], ["Si", 0.1607, 0.1101, 0.6646], ["O", 0.9795, 0.0531, 0.9683], ["O", 0.1679, 0.337, 0.5994], ["Si", 0.553, 0.157, 0.623], ["O", 0.6743, 0.8195, 0.8685], ["O", 0.1221, 0.8297, 0.9627], ["O", 0.6006, 0.2722, 0.6005], ["Si", 0.1613, 0.7532, 0.9057], ["Si", 0.424, 0.0392, 0.7712], ["O", 0.747, 0.3658, 0.6948], ["N", 0.8894, 0.2085, 0.6026], ["O", 0.4243, 0.6994, 0.8109], ["O", 0.8616, 0.0281, 0.922], ["O", 0.832, 0.1643, 0.6908], ["O", 0.9826, 0.9449, 0.5978], ["O", 0.4244, 0.9171, 0.7905], ["O", 0.5391, 0.6535, 0.5884], ["O", 0.1289, 0.7236, 0.8746], ["Si", 0.9983, 0.042, 0.9052], ["O", 0.3953, 0.704, 0.7565], ["O", 0.4606, 0.8376, 0.6461], ["O", 0.0125, 0.546, 0.9639], ["O", 0.7045, 0.8682, 0.9639], ["Si", 0.5115, 0.5742, 0.617], ["O", 0.4288, 0.4078, 0.6079], ["O", 0.1149, 0.9769, 0.6442], ["Ba", 0.1327, 0.262, 0.8459], ["O", 0.1269, 0.6535, 0.6471], ["Si", 0.5505, 0.7971, 0.742], ["Si", 0.4414, 0.248, 0.8095], ["O", 0.3562, 0.52, 0.9211], ["O", 0.0355, 0.1055, 0.6811], ["O", 0.4967, 0.0957, 0.6978], ["Si", 0.4978, 0.024, 0.7262], ["O", 0.8328, 0.0295, 0.647], ["O", 0.7211, 0.6099, 0.6905], ["N", 0.3731, 0.6545, 0.961], ["O", 0.612, 0.022, 0.8764], ["N", 0.3631, 0.1251, 0.7881], ["N", 0.5871, 0.128, 0.7534], ["O", 0.8053, 0.588, 0.8], ["O", 0.6863, 0.3161, 0.9663], ["O", 0.5128, 0.8002, 0.9107], ["O", 0.1833, 0.5885, 0.8379], ["O", 0.6505, 0.5466, 0.843], ["O", 0.4681, 0.4608, 0.964], ["Si", 0.4413, 0.1777, 0.6793], ["O", 0.234, 0.6662, 0.9161], ["Si", 0.6858, 0.4532, 0.6804], ["Si", 0.8082, 0.6334, 0.8316], ["O", 0.6951, 0.4095, 0.7576], ["Si", 0.3538, 0.6483, 0.8404], ["Si", 0.4601, 0.7947, 0.7846], ["O", 0.9273, 0.6768, 0.6251], ["Si", 0.8343, 0.0117, 0.9538], ["N", 0.2588, 0.131, 0.6003], ["Ba", 0.6234, 0.4377, 0.9223], ["Si", 0.0341, 0.3668, 0.6128], ["Si", 0.7612, 0.5713, 0.6245], ["Si", 0.8714, 0.3264, 0.7015], ["O", 0.2292, 0.2503, 0.6454], ["O", 0.8735, 0.0503, 0.8426], ["O", 0.5176, 0.3462, 0.6829], ["O", 0.2963, 0.1015, 0.9606], ["Si", 0.4792, 0.8684, 0.6144], ["O", 0.8456, 0.6572, 0.963], ["O", 0.9406, 0.9288, 0.8811], ["O", 0.0048, 0.6764, 0.9204], ["O", 0.4155, 0.771, 0.8622], ["O", 0.4663, 0.0062, 0.6043], ["O", 0.6598, 0.6344, 0.6319], ["Si", 0.3439, 0.4882, 0.9535], ["Ba", 0.7479, 0.2016, 0.8461], ["Si", 0.9888, 0.6694, 0.9527], ["O", 0.1494, 0.8289, 0.6026], ["O", 0.2768, 0.1164, 0.6847], ["Si", 0.8691, 0.0503, 0.6793], ["O", 0.5522, 0.706, 0.6774], ["N", 0.0171, 0.4579, 0.692], ["Si", 0.3812, 0.6814, 0.9267], ["O", 0.08, 0.9925, 0.9259], ["O", 0.6208, 0.8648, 0.7716], ["O", 0.1906, 0.3642, 0.9628], ["O", 0.5453, 0.9072, 0.7206], ["O", 0.5362, 0.04, 0.962], ["Si", 0.6734, 0.1792, 0.9507], ["Si", 0.7374, 0.2825, 0.7555], ["Si", 0.2711, 0.2775, 0.6146], ["O", 0.3878, 0.5281, 0.8502], ["O", 0.651, 0.9356, 0.6059], ["O", 0.4018, 0.5864, 0.6354], ["Si", 0.6789, 0.7307, 0.6968]]}, "definitions": "The barrier for holes is the channel's valence edge less the insulator's, and that for electrons is the insulator's conduction edge less the channel's. By our own rule, the glass's valence edge passes over one filled level for every 20 anions, which in oxides usually puts it 0.2 to 0.7 eV under the highest, and with nitrogen can put it further. Its conduction edge passes over up to as many empty levels that are spread over fewer than ten atoms.", "run_times": ["r²SCAN and HSE06 on the channel's crystal (4 atoms): 11 s on 16 vCPUs (Intel Xeon).", "melt, quench and vibrations of the glass with PET-MAD, 6 runs (115 atoms): 1,349 to 2,740 s each on 4 vCPUs (AMD EPYC, Intel Xeon).", "r²SCAN relaxation of the glass in the DFT code, 6 runs (115 atoms): 161 to 673 s each on 16 vCPUs (Intel Xeon).", "levels of the glass in the DFT code, once with HSE06 and twice with dielectric-dependent PBE0, 6 runs (115 atoms): 286 to 429 s each on 16 vCPUs (Intel Xeon).", "melt and quench of the insulator on the channel with PET-MAD, 10 runs (295 atoms): 573 to 3,715 s each on 16 vCPUs (AMD EPYC, Intel Xeon).", "r²SCAN relaxation of the stack in the DFT code, 10 runs (385 atoms): 445 to 1,154 s each on 16 vCPUs (Intel Xeon)."]}